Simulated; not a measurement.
{"formula": "Ca2RhAs2", "space_group": "C2/m", "property": "orbital make-up of the electronic states", "method": {"name": "r²SCAN, with Löwdin's projections of the states", "program": "our DFT code", "known_error": "In our tests on 61 crystals, our DFT code and VASP agreed within 0.05 eV on a centre and 1 point on a share nine times in ten, but another choice of orbitals often changes a share by 10 to 60% of itself, and typically moves a centre by 0.1 eV, or by 0.3 for an early metal's d and 0.7 for a metal's p."}, "notes": ["Our DFT code projects the states on free atoms' orbitals, made orthogonal by Löwdin's method, and our own script averages over energy, so counts and shares are approximate.", "A shell's centre is the mean energy of the middle 80% of its filled states, over all its element's atoms, and its marks are the means around their 10% and 90% points. Its count includes its share of the bonds, so a formally empty shell has one too.", "Energies are from the Fermi level, and states are counted down to −12 eV, or −17 for As 4s and As 4p. A shell may have gaps between its marks, so its centre is a mean and needn't be a level. Weight in a distant band can pull a mark far out, and the centre too.", "Densities of states are of both spins, and are converged to about 5%, except beside narrow peaks and in dips. Those at the Fermi level are averaged over about 0.1 eV, so beside a steep edge they take in its tail.", "The rest of the states lies in shells that aren't named, such as most elements' outer s, or in no orbital, as between the atoms. Most metals' empty p shells aren't projected on, so their neighbours' counts and shares take in part of that weight.", "The empty d shell of Ca is projected on for the shares, and not for the counts.", "The d shell of Ca is wide enough to take in part of the neighbours' states, so its weight at the Fermi level can be too high."], "structure": {"cell": {"a": 10.975, "b": 4.226, "c": 10.753, "beta": 120.28}, "sites": [["Ca", "4i", 0.0088, 0, 0.1679], ["Ca", "4i", 0.1676, 0, 0.6033], ["Rh", "4i", 0.2799, 0, 0.1102], ["As", "4i", 0.3419, 0, 0.9217], ["As", "4i", 0.4722, 0, 0.6407]], "relaxed_in": "r²SCAN", "starting_structure": "a calculated one from the Alexandria database"}, "values": {"filled_shells": {"Rh 4d": {"electrons_per_atom": 8.5, "centre_eV": -2.79, "lower_mark_eV": -4.9, "upper_mark_eV": -0.9}, "As 4s": {"electrons_per_atom": 1.7, "centre_eV": -11.05, "lower_mark_eV": -12.4, "upper_mark_eV": -7.7}, "As 4p": {"electrons_per_atom": 4.2, "centre_eV": -3.03, "lower_mark_eV": -5.2, "upper_mark_eV": -0.8}}, "states_at_the_fermi_level_per_eV_per_atom": 0.39, "mean_states_per_eV_per_atom_in_ranges_from_the_fermi_level": {"−1.5 to 0 eV": 0.53, "−0.3 to 0 eV": 0.4, "0 to 0.3 eV": 0.35, "0 to 1.5 eV": 0.4}, "shares_at_the_fermi_level_percent": {"As 4p": 41, "Rh 4d": 34, "Ca 3d": 19, "As 4s": 1, "the rest": 5}, "states_at_the_fermi_level_per_eV_per_atom_of_its_element": {"Ca 3d": 0.18, "Rh 4d": 0.66, "As 4s": 0.012, "As 4p": 0.4}}, "ground_state": {"method": "r²SCAN", "program": "our DFT code", "energy_above_hull_meV_per_atom": 85, "magnetic_order": "none"}, "notes_on_the_results": {"notes": ["Within 1.5 eV of the Fermi level the density of states, per eV and atom and averaged over about 0.1 eV, is highest (0.66) at −1.00 eV. Within 1.5 eV of the Fermi level it is lowest (0.27) at +0.25 eV."]}, "run_times": {"this_property": ["Our DFT code, r²SCAN single point with density of states, 2 runs (10 atoms, 9×9×9 k-mesh, 17×17×17 k-mesh for the density of states): 1.9 to 2.0 min each on 16 vCPUs (AMD EPYC).", "Of these, the runs added for the analysis of the shells (methods run: r²SCAN) used 33 vCPU-minutes.", "Of these, the runs added for the analysis of the Fermi level (methods run: r²SCAN) used 31 vCPU-minutes.", "A calculation may also rest on runs that weren't added for it."]}}